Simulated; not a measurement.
{"material": "amorphous Al₀.₈In₀.₂O₁.₅ on GaN", "family": "amorphous insulators on GaN and silicon carbide", "design": {"channel": "GaN", "host": "Al", "guest": "In", "share": 0.2, "nitrogen": 0}, "what": "one periodic stack of amorphous Al₀.₈In₀.₂O₁.₅ and GaN(0001), with two interfaces", "formula": "Al40Ga120In10H18N120O84", "method": "Quenched from the melt with the learned potential PET-MAD, and partly relaxed in r²SCAN with the channel's inner planes held. The barriers use this stack's line-up, HSE06 edges for the channel, and dielectric-dependent PBE0 edges for the vibrating glass. The channel is two mirrored halves, whose backs are capped with hydrogen and face each other across a gap.", "check_against_measurements": {"summary": "Barriers for holes were compared with 18 photoemission values from three groups, mostly of simple oxides on GaN. A change of insulator within one group's values was 0.63 eV off, against 1.03 eV for predicting no change, but among the metal oxides alone it was hardly better than predicting no change. Barriers for electrons failed the same check (1.6 eV off, no better than no change), and oxynitrides, the interface's own dipole and the other properties are unchecked.", "properties": {"barrier for holes": {"bar": "missed, with an error in a change of 0.63 eV, where 0.5 was allowed and predicting no change gives 1.03", "least_change_taken_as_resolved": "0.65 eV"}}, "failed": {"barrier for electrons": "an error in a change of 1.63 eV, against a bar of 0.50 and 1.60 for predicting no change"}}, "known_limit": "Against 12 measured cases on GaN and SiC, ten of this method's conduction edges were within about 0.8 eV, as often high as low. MgO's was about 3 eV too low, and that of an oxide of Al and Ti 1.5 eV too high. So a change in the barrier for electrons between insulators was no better than predicting none.", "caveats": ["By our own rule, a cell is partly crystallised if its cations' strongest Bragg peak is over half a perfect crystal's. Glassy ones have 0.15 to 0.4 of it, and some lie between.", "The hybrid's gaps of these glasses can miss those of real films by about 2 eV either way. Silica's is 9.9 eV against a measured 8.9 (Afanas'ev and Stesmans, 2000), and MgO's barriers on GaN are 2.3 eV for holes and 0.1 for electrons, against a measured 1.2 and 2.8 (Supardan and colleagues, 2019)."], "against_photoemission": "This very pair wasn't compared. In the check's Al₂O₃ on GaN, the insulator's conduction edge over the channel's valence edge is 0.13 eV above the median of 3 series of measurements (whose values span 0.8 eV), and the barrier for holes is within 0.1 eV of the median of 2 series of measurements (whose values span 0.8 eV). This design may miss by another amount.", "quench_ps": 13.8, "partly_crystallised": false, "strongest_bragg_peak_of_the_cations": 0.227, "barriers_ev": {"electrons": 1.153, "holes": 1.267}, "r2scan_gap_at_one_k_point_ev": 1.787, "largest_force_left_ev_angstrom": 0.077, "structure_from_learned_potential": {"lattice_angstrom": [[9.567, 5.524, 0.0], [-9.567, 5.524, 0.0], [0.0, 0.0, 45.724]], "sites_fractional": [["Ga", 0.999, 0.494, 0.612], ["Ga", 0.1623, 0.8278, 0.6107], ["Ga", 0.9979, 0.9908, 0.6141], ["Ga", 0.162, 0.3298, 0.6131], ["Ga", 0.3318, 0.6674, 0.6144], ["Ga", 0.3294, 0.1655, 0.6117], ["Ga", 0.4972, 0.4977, 0.6112], ["Ga", 0.6682, 0.8251, 0.6149], ["Ga", 0.4971, 0.9994, 0.6159], ["Ga", 0.6653, 0.3297, 0.6116], ["Ga", 0.8333, 0.658, 0.614], ["Ga", 0.8305, 0.1513, 0.615], ["N", 0.1654, 0.6606, 0.5983], ["N", 0.3303, 0.9977, 0.5994], ["N", 0.161, 0.1613, 0.5996], ["N", 0.3296, 0.4995, 0.5994], ["N", 0.5029, 0.8331, 0.6018], ["N", 0.4983, 0.3311, 0.5982], ["N", 0.6675, 0.6607, 0.5997], ["N", 0.831, 0.9898, 0.5996], ["N", 0.6683, 0.1621, 0.6005], ["N", 0.833, 0.4945, 0.5991], ["N", 0.9939, 0.8256, 0.5983], ["N", 0.9931, 0.3234, 0.6], ["Ga", 0.1669, 0.6657, 0.5562], ["Ga", 0.3336, 0.9999, 0.5567], ["Ga", 0.1654, 0.1656, 0.5568], ["Ga", 0.3324, 0.5004, 0.5567], ["Ga", 0.5008, 0.8336, 0.5579], ["Ga", 0.4999, 0.3333, 0.556], ["Ga", 0.6675, 0.6667, 0.5569], ["Ga", 0.8331, 0.9987, 0.5571], ["Ga", 0.6672, 0.1655, 0.5574], ["Ga", 0.8336, 0.5, 0.5564], ["Ga", 0.9987, 0.8325, 0.5564], ["Ga", 0.9987, 0.3314, 0.557], ["N", 0.0, 0.5, 0.5428], ["N", 0.1667, 0.8333, 0.5428], ["N", 0.0, 0.0, 0.5428], ["N", 0.1667, 0.3333, 0.5428], ["N", 0.3333, 0.6667, 0.5428], ["N", 0.3333, 0.1667, 0.5428], ["N", 0.5, 0.5, 0.5428], ["N", 0.6667, 0.8333, 0.5428], ["N", 0.5, 0.0, 0.5428], ["N", 0.6667, 0.3333, 0.5428], ["N", 0.8333, 0.6667, 0.5428], ["N", 0.8333, 0.1667, 0.5428], ["Ga", 0.0, 0.5, 0.5], ["Ga", 0.1667, 0.8333, 0.5], ["Ga", 0.0, 0.0, 0.5], ["Ga", 0.1667, 0.3333, 0.5], ["Ga", 0.3333, 0.6667, 0.5], ["Ga", 0.3333, 0.1667, 0.5], ["Ga", 0.5, 0.5, 0.5], ["Ga", 0.6667, 0.8333, 0.5], ["Ga", 0.5, 0.0, 0.5], ["Ga", 0.6667, 0.3333, 0.5], ["Ga", 0.8333, 0.6667, 0.5], ["Ga", 0.8333, 0.1667, 0.5], ["N", 0.1667, 0.6667, 0.486], ["N", 0.3333, 1.0, 0.486], ["N", 0.1667, 0.1667, 0.486], ["N", 0.3333, 0.5, 0.486], ["N", 0.5, 0.8333, 0.486], ["N", 0.5, 0.3333, 0.486], ["N", 0.6667, 0.6667, 0.486], ["N", 0.8333, 1.0, 0.486], ["N", 0.6667, 0.1667, 0.486], ["N", 0.8333, 0.5, 0.486], ["N", 0.0, 0.8333, 0.486], ["N", 1.0, 0.3333, 0.486], ["Ga", 0.1667, 0.6667, 0.4432], ["Ga", 0.3333, 1.0, 0.4432], ["Ga", 0.1667, 0.1667, 0.4432], ["Ga", 0.3333, 0.5, 0.4432], ["Ga", 0.5, 0.8333, 0.4432], ["Ga", 0.5, 0.3333, 0.4432], ["Ga", 0.6667, 0.6667, 0.4432], ["Ga", 0.8333, 1.0, 0.4432], ["Ga", 0.6667, 0.1667, 0.4432], ["Ga", 0.8333, 0.5, 0.4432], ["Ga", 0.0, 0.8333, 0.4432], ["Ga", 1.0, 0.3333, 0.4432], ["N", 0.0, 0.5, 0.4292], ["N", 0.1667, 0.8333, 0.4292], ["N", 0.0, 0.0, 0.4292], ["N", 0.1667, 0.3333, 0.4292], ["N", 0.3333, 0.6667, 0.4292], ["N", 0.3333, 0.1667, 0.4292], ["N", 0.5, 0.5, 0.4292], ["N", 0.6667, 0.8333, 0.4292], ["N", 0.5, 0.0, 0.4292], ["N", 0.6667, 0.3333, 0.4292], ["N", 0.8333, 0.6667, 0.4292], ["N", 0.8333, 0.1667, 0.4292], ["Ga", 0.0, 0.5, 0.3864], ["Ga", 0.1667, 0.8333, 0.3864], ["Ga", 0.0, 0.0, 0.3864], ["Ga", 0.1667, 0.3333, 0.3864], ["Ga", 0.3333, 0.6667, 0.3864], ["Ga", 0.3333, 0.1667, 0.3864], ["Ga", 0.5, 0.5, 0.3864], ["Ga", 0.6667, 0.8333, 0.3864], ["Ga", 0.5, 0.0, 0.3864], ["Ga", 0.6667, 0.3333, 0.3864], ["Ga", 0.8333, 0.6667, 0.3864], ["Ga", 0.8333, 0.1667, 0.3864], ["N", 0.1667, 0.6667, 0.3724], ["N", 0.3333, 1.0, 0.3724], ["N", 0.1667, 0.1667, 0.3724], ["N", 0.3333, 0.5, 0.3724], ["N", 0.5, 0.8333, 0.3724], ["N", 0.5, 0.3333, 0.3724], ["N", 0.6667, 0.6667, 0.3724], ["N", 0.8333, 1.0, 0.3724], ["N", 0.6667, 0.1667, 0.3724], ["N", 0.8333, 0.5, 0.3724], ["N", 0.0, 0.8333, 0.3724], ["N", 1.0, 0.3333, 0.3724], ["H", 0.3333, 1.0, 0.3501], ["H", 0.1667, 0.1667, 0.3501], ["H", 0.3333, 0.5, 0.3501], ["H", 0.5, 0.8333, 0.3501], ["H", 0.6667, 0.6667, 0.3501], ["H", 0.6667, 0.1667, 0.3501], ["H", 0.8333, 0.5, 0.3501], ["H", 0.0, 0.8333, 0.3501], ["H", 1.0, 0.3333, 0.3501], ["Ga", 0.0082, 0.5039, 0.0015], ["Ga", 0.1746, 0.8385, 0.0026], ["Ga", 0.008, 0.005, 0.9995], ["Ga", 0.1747, 0.3375, 0.9999], ["Ga", 0.34, 0.6713, 0.0001], ["Ga", 0.3397, 0.1737, 0.002], ["Ga", 0.5138, 0.5099, 0.9971], ["Ga", 0.6676, 0.8366, 0.9997], ["Ga", 0.5025, 0.0029, 0.9996], ["Ga", 0.6758, 0.3403, 0.0007], ["Ga", 0.8414, 0.6712, 0.0011], ["Ga", 0.8386, 0.1679, 0.0004], ["N", 0.1725, 0.67, 0.0146], ["N", 0.34, 0.0064, 0.0154], ["N", 0.171, 0.1713, 0.0144], ["N", 0.3445, 0.505, 0.0131], ["N", 0.5029, 0.8382, 0.0144], ["N", 0.5093, 0.3421, 0.0133], ["N", 0.675, 0.674, 0.014], ["N", 0.8382, 0.0016, 0.0131], ["N", 0.6703, 0.1696, 0.0134], ["N", 0.8421, 0.505, 0.015], ["N", 0.0062, 0.8384, 0.0148], ["N", 0.0058, 0.3347, 0.0145], ["Ga", 0.1675, 0.6669, 0.0572], ["Ga", 0.3347, 0.0009, 0.0574], ["Ga", 0.1667, 0.1671, 0.0569], ["Ga", 0.3355, 0.5007, 0.0561], ["Ga", 0.5003, 0.834, 0.0568], ["Ga", 0.5017, 0.3355, 0.0564], ["Ga", 0.6672, 0.6673, 0.0565], ["Ga", 0.834, 0.9998, 0.0563], ["Ga", 0.6667, 0.1668, 0.0565], ["Ga", 0.8347, 0.5009, 0.0573], ["Ga", 0.0004, 0.8341, 0.0571], ["Ga", 0.0009, 0.3332, 0.0569], ["N", 0.0, 0.5, 0.0708], ["N", 0.1667, 0.8333, 0.0708], ["N", 0.0, 0.0, 0.0708], ["N", 0.1667, 0.3333, 0.0708], ["N", 0.3333, 0.6667, 0.0708], ["N", 0.3333, 0.1667, 0.0708], ["N", 0.5, 0.5, 0.0708], ["N", 0.6667, 0.8333, 0.0708], ["N", 0.5, 0.0, 0.0708], ["N", 0.6667, 0.3333, 0.0708], ["N", 0.8333, 0.6667, 0.0708], ["N", 0.8333, 0.1667, 0.0708], ["Ga", 0.0, 0.5, 0.1136], ["Ga", 0.1667, 0.8333, 0.1136], ["Ga", 0.0, 0.0, 0.1136], ["Ga", 0.1667, 0.3333, 0.1136], ["Ga", 0.3333, 0.6667, 0.1136], ["Ga", 0.3333, 0.1667, 0.1136], ["Ga", 0.5, 0.5, 0.1136], ["Ga", 0.6667, 0.8333, 0.1136], ["Ga", 0.5, 0.0, 0.1136], ["Ga", 0.6667, 0.3333, 0.1136], ["Ga", 0.8333, 0.6667, 0.1136], ["Ga", 0.8333, 0.1667, 0.1136], ["N", 0.1667, 0.6667, 0.1276], ["N", 0.3333, 1.0, 0.1276], ["N", 0.1667, 0.1667, 0.1276], ["N", 0.3333, 0.5, 0.1276], ["N", 0.5, 0.8333, 0.1276], ["N", 0.5, 0.3333, 0.1276], ["N", 0.6667, 0.6667, 0.1276], ["N", 0.8333, 1.0, 0.1276], ["N", 0.6667, 0.1667, 0.1276], ["N", 0.8333, 0.5, 0.1276], ["N", 0.0, 0.8333, 0.1276], ["N", 1.0, 0.3333, 0.1276], ["Ga", 0.1667, 0.6667, 0.1704], ["Ga", 0.3333, 1.0, 0.1704], ["Ga", 0.1667, 0.1667, 0.1704], ["Ga", 0.3333, 0.5, 0.1704], ["Ga", 0.5, 0.8333, 0.1704], ["Ga", 0.5, 0.3333, 0.1704], ["Ga", 0.6667, 0.6667, 0.1704], ["Ga", 0.8333, 1.0, 0.1704], ["Ga", 0.6667, 0.1667, 0.1704], ["Ga", 0.8333, 0.5, 0.1704], ["Ga", 0.0, 0.8333, 0.1704], ["Ga", 1.0, 0.3333, 0.1704], ["N", 0.0, 0.5, 0.1844], ["N", 0.1667, 0.8333, 0.1844], ["N", 0.0, 0.0, 0.1844], ["N", 0.1667, 0.3333, 0.1844], ["N", 0.3333, 0.6667, 0.1844], ["N", 0.3333, 0.1667, 0.1844], ["N", 0.5, 0.5, 0.1844], ["N", 0.6667, 0.8333, 0.1844], ["N", 0.5, 0.0, 0.1844], ["N", 0.6667, 0.3333, 0.1844], ["N", 0.8333, 0.6667, 0.1844], ["N", 0.8333, 0.1667, 0.1844], ["Ga", 0.0, 0.5, 0.2272], ["Ga", 0.1667, 0.8333, 0.2272], ["Ga", 0.0, 0.0, 0.2272], ["Ga", 0.1667, 0.3333, 0.2272], ["Ga", 0.3333, 0.6667, 0.2272], ["Ga", 0.3333, 0.1667, 0.2272], ["Ga", 0.5, 0.5, 0.2272], ["Ga", 0.6667, 0.8333, 0.2272], ["Ga", 0.5, 0.0, 0.2272], ["Ga", 0.6667, 0.3333, 0.2272], ["Ga", 0.8333, 0.6667, 0.2272], ["Ga", 0.8333, 0.1667, 0.2272], ["N", 0.1667, 0.6667, 0.2412], ["N", 0.3333, 1.0, 0.2412], ["N", 0.1667, 0.1667, 0.2412], ["N", 0.3333, 0.5, 0.2412], ["N", 0.5, 0.8333, 0.2412], ["N", 0.5, 0.3333, 0.2412], ["N", 0.6667, 0.6667, 0.2412], ["N", 0.8333, 1.0, 0.2412], ["N", 0.6667, 0.1667, 0.2412], ["N", 0.8333, 0.5, 0.2412], ["N", 0.0, 0.8333, 0.2412], ["N", 1.0, 0.3333, 0.2412], ["H", 0.3333, 1.0, 0.2635], ["H", 0.1667, 0.1667, 0.2635], ["H", 0.3333, 0.5, 0.2635], ["H", 0.5, 0.8333, 0.2635], ["H", 0.6667, 0.6667, 0.2635], ["H", 0.6667, 0.1667, 0.2635], ["H", 0.8333, 0.5, 0.2635], ["H", 0.0, 0.8333, 0.2635], ["H", 1.0, 0.3333, 0.2635], ["O", 0.1891, 0.6912, 0.7592], ["Al", 0.741, 0.3546, 0.8869], ["Al", 0.1365, 0.6518, 0.669], ["O", 0.6703, 0.2175, 0.8615], ["O", 0.8694, 0.6787, 0.9606], ["O", 0.7362, 0.0164, 0.7794], ["O", 0.8681, 0.2821, 0.7533], ["O", 0.503, 0.6688, 0.9105], ["O", 0.0063, 0.4896, 0.6531], ["O", 0.2999, 0.8041, 0.9055], ["O", 0.5338, 0.5015, 0.8452], ["O", 0.303, 0.3388, 0.8998], ["O", 0.1883, 0.9639, 0.8542], ["O", 0.8506, 0.2212, 0.8182], ["O", 0.0206, 0.48, 0.9605], ["O", 0.1179, 0.7872, 0.6489], ["Al", 0.1821, 0.0428, 0.7613], ["O", 0.1714, 0.5006, 0.9077], ["O", 0.7295, 0.639, 0.9132], ["Al", 0.3284, 0.3515, 0.6658], ["In", 0.2, 0.1799, 0.9322], ["O", 0.3521, 0.2125, 0.6521], ["O", 0.2606, 0.9721, 0.7383], ["Al", 0.8065, 0.0302, 0.8167], ["O", 0.026, 0.8315, 0.9099], ["Al", 0.9516, 0.6496, 0.853], ["Al", 0.4217, 0.025, 0.7205], ["O", 0.4896, 0.0404, 0.6538], ["O", 0.1888, 0.3505, 0.9595], ["O", 0.0614, 0.7083, 0.6969], ["O", 0.9819, 0.9476, 0.6536], ["Al", 0.6942, 0.4408, 0.7833], ["O", 0.7685, 0.9801, 0.7102], ["Al", 0.3755, 0.7221, 0.6907], ["O", 0.033, 0.1849, 0.9085], ["O", 0.0525, 0.2418, 0.7791], ["Al", 0.1664, 0.7845, 0.7293], ["Al", 0.9624, 0.3366, 0.7893], ["O", 0.8653, 0.7493, 0.861], ["O", 0.833, 0.6294, 0.6557], ["Al", 0.8391, 0.9483, 0.6755], ["O", 0.1709, 0.3344, 0.6533], ["O", 0.1189, 0.3601, 0.8546], ["O", 0.0058, 0.7587, 0.7466], ["Al", 0.2226, 0.6481, 0.8843], ["O", 0.0277, 0.9967, 0.9592], ["Al", 0.9836, 0.7906, 0.6719], ["O", 0.2021, 0.0096, 0.7982], ["Al", 0.9108, 0.8418, 0.8272], ["O", 0.6414, 0.5169, 0.6975], ["In", 0.4805, 0.3607, 0.7321], ["O", 0.4203, 0.9565, 0.855], ["Al", 0.235, 0.3306, 0.7765], ["O", 0.8438, 0.3187, 0.9103], ["O", 0.2134, 0.569, 0.6995], ["O", 0.884, 0.8274, 0.6984], ["O", 0.6331, 0.8302, 0.9602], ["Al", 0.3486, 0.0171, 0.8259], ["O", 0.0059, 0.9921, 0.7502], ["Al", 0.4908, 0.1877, 0.6658], ["O", 0.2777, 0.0378, 0.913], ["O", 0.4448, 0.9607, 0.7992], ["Al", 0.8624, 0.7934, 0.8969], ["O", 0.4276, 0.6625, 0.7994], ["Al", 0.4679, 0.3632, 0.8199], ["Al", 0.3318, 0.014, 0.947], ["O", 0.3435, 0.168, 0.9622], ["O", 0.1454, 0.499, 0.7993], ["O", 0.319, 0.657, 0.9601], ["Al", 0.6996, 0.5055, 0.9399], ["In", 0.9125, 0.1179, 0.7454], ["O", 0.522, 0.4472, 0.7807], ["Al", 0.7667, 0.3229, 0.8295], ["O", 0.5815, 0.0908, 0.7404], ["O", 0.8001, 0.353, 0.698], ["O", 0.5237, 0.7086, 0.6993], ["O", 0.2854, 0.2271, 0.7558], ["Al", 0.6278, 0.8277, 0.7282], ["O", 0.6206, 0.3288, 0.8133], ["Al", 0.019, 0.8365, 0.9482], ["In", 0.9994, 0.6486, 0.7831], ["Al", 0.5639, 0.9776, 0.7709], ["O", 0.8336, 0.1833, 0.9602], ["O", 0.3136, 0.6337, 0.8533], ["O", 0.3635, 0.1884, 0.8325], ["In", 0.5077, 0.4918, 0.889], ["O", 0.7144, 0.7549, 0.7465], ["In", 0.4675, 0.8292, 0.9311], ["Al", 0.648, 0.7208, 0.9339], ["O", 0.7896, 0.6211, 0.7858], ["Al", 0.1831, 0.4996, 0.9461], ["O", 0.6287, 0.3912, 0.9075], ["O", 0.4966, 0.8176, 0.7513], ["Al", 0.172, 0.0868, 0.8312], ["O", 0.7645, 0.8397, 0.8124], ["O", 0.6631, 0.3695, 0.7478], ["O", 0.6449, 0.3376, 0.652], ["Al", 0.5941, 0.041, 0.8687], ["O", 0.0053, 0.7488, 0.8205], ["O", 0.6651, 0.9685, 0.8436], ["Al", 0.215, 0.4264, 0.7168], ["O", 0.4682, 0.9886, 0.9594], ["O", 0.0504, 0.2757, 0.7124], ["O", 0.852, 0.1153, 0.6552], ["Al", 0.7296, 0.2702, 0.7332], ["Al", 0.6071, 0.6355, 0.6765], ["O", 0.7283, 0.3822, 0.9609], ["O", 0.6936, 0.8019, 0.6554], ["Al", 0.1966, 0.8867, 0.8887], ["Al", 0.2882, 0.6204, 0.7735], ["O", 0.873, 0.4395, 0.7957], ["In", 0.4623, 0.8132, 0.8308], ["O", 0.4782, 0.5097, 0.6518], ["O", 0.3421, 0.3859, 0.7031], ["O", 0.8403, 0.4692, 0.8567], ["Al", 0.2375, 0.4759, 0.8301], ["O", 0.4695, 0.1871, 0.7035], ["O", 0.9897, 0.0311, 0.8295], ["O", 0.2974, 0.3669, 0.8124], ["O", 0.1791, 0.8606, 0.9621], ["O", 0.3472, 0.8515, 0.7064], ["Al", 0.1475, 0.3419, 0.8901], ["Al", 0.7513, 0.467, 0.6783], ["In", 0.6258, 0.6686, 0.7884], ["In", 0.8243, 0.0832, 0.9197], ["O", 0.1025, 0.6975, 0.8724], ["O", 0.6194, 0.0052, 0.9047], ["O", 0.5791, 0.5449, 0.9582], ["O", 0.3134, 0.7028, 0.6538], ["Al", 0.8921, 0.8182, 0.7372], ["Al", 0.8569, 0.3442, 0.9472], ["O", 0.7947, 0.8842, 0.9146], ["In", 0.957, 0.3072, 0.6771], ["O", 0.2819, 0.4796, 0.7526]]}, "structure_after_r2scan": {"lattice_angstrom": [[9.567, 5.524, 0.0], [-9.567, 5.524, 0.0], [0.0, 0.0, 45.724]], "sites_fractional": [["Ga", 0.0009, 0.4973, 0.612], ["Ga", 0.1648, 0.831, 0.6105], ["Ga", 0.0007, 0.9942, 0.6129], ["Ga", 0.1629, 0.3325, 0.6129], ["Ga", 0.3336, 0.6703, 0.6145], ["Ga", 0.3306, 0.1686, 0.612], ["Ga", 0.4982, 0.5002, 0.6111], ["Ga", 0.671, 0.8285, 0.6147], ["Ga", 0.4984, 0.0029, 0.616], ["Ga", 0.6667, 0.3326, 0.6118], ["Ga", 0.8354, 0.6611, 0.6137], ["Ga", 0.8329, 0.1551, 0.6144], ["N", 0.1674, 0.6635, 0.5983], ["N", 0.332, 0.0012, 0.5993], ["N", 0.1635, 0.1652, 0.5992], ["N", 0.3309, 0.5023, 0.5992], ["N", 0.5048, 0.8363, 0.6019], ["N", 0.4999, 0.3336, 0.5982], ["N", 0.669, 0.663, 0.5996], ["N", 0.8328, 0.9928, 0.5991], ["N", 0.6699, 0.1651, 0.6005], ["N", 0.8343, 0.4968, 0.599], ["N", 0.9959, 0.8275, 0.5979], ["N", 0.9948, 0.3271, 0.5997], ["Ga", 0.1671, 0.666, 0.5563], ["Ga", 0.3338, 0.0005, 0.5568], ["Ga", 0.166, 0.1663, 0.5567], ["Ga", 0.3325, 0.5008, 0.5567], ["Ga", 0.501, 0.8342, 0.558], ["Ga", 0.5, 0.3335, 0.5561], ["Ga", 0.6678, 0.6669, 0.5568], ["Ga", 0.8331, 0.999, 0.5569], ["Ga", 0.6673, 0.1659, 0.5575], ["Ga", 0.8336, 0.5001, 0.5565], ["Ga", 0.9989, 0.8325, 0.5562], ["Ga", 0.9989, 0.332, 0.5569], ["N", 0.0, 0.5, 0.5428], ["N", 0.1667, 0.8333, 0.5428], ["N", 0.0, 0.0, 0.5428], ["N", 0.1667, 0.3333, 0.5428], ["N", 0.3333, 0.6667, 0.5428], ["N", 0.3333, 0.1667, 0.5428], ["N", 0.5, 0.5, 0.5428], ["N", 0.6667, 0.8333, 0.5428], ["N", 0.5, 0.0, 0.5428], ["N", 0.6667, 0.3333, 0.5428], ["N", 0.8333, 0.6667, 0.5428], ["N", 0.8333, 0.1667, 0.5428], ["Ga", 0.0, 0.5, 0.5], ["Ga", 0.1667, 0.8333, 0.5], ["Ga", 0.0, 0.0, 0.5], ["Ga", 0.1667, 0.3333, 0.5], ["Ga", 0.3333, 0.6667, 0.5], ["Ga", 0.3333, 0.1667, 0.5], ["Ga", 0.5, 0.5, 0.5], ["Ga", 0.6667, 0.8333, 0.5], ["Ga", 0.5, 0.0, 0.5], ["Ga", 0.6667, 0.3333, 0.5], ["Ga", 0.8333, 0.6667, 0.5], ["Ga", 0.8333, 0.1667, 0.5], ["N", 0.1667, 0.6667, 0.486], ["N", 0.3333, 1.0, 0.486], ["N", 0.1667, 0.1667, 0.486], ["N", 0.3333, 0.5, 0.486], ["N", 0.5, 0.8333, 0.486], ["N", 0.5, 0.3333, 0.486], ["N", 0.6667, 0.6667, 0.486], ["N", 0.8333, 1.0, 0.486], ["N", 0.6667, 0.1667, 0.486], ["N", 0.8333, 0.5, 0.486], ["N", 0.0, 0.8333, 0.486], ["N", 1.0, 0.3333, 0.486], ["Ga", 0.1667, 0.6667, 0.4432], ["Ga", 0.3333, 1.0, 0.4432], ["Ga", 0.1667, 0.1667, 0.4432], ["Ga", 0.3333, 0.5, 0.4432], ["Ga", 0.5, 0.8333, 0.4432], ["Ga", 0.5, 0.3333, 0.4432], ["Ga", 0.6667, 0.6667, 0.4432], ["Ga", 0.8333, 1.0, 0.4432], ["Ga", 0.6667, 0.1667, 0.4432], ["Ga", 0.8333, 0.5, 0.4432], ["Ga", 0.0, 0.8333, 0.4432], ["Ga", 1.0, 0.3333, 0.4432], ["N", 0.0, 0.5, 0.4292], ["N", 0.1667, 0.8333, 0.4292], ["N", 0.0, 0.0, 0.4292], ["N", 0.1667, 0.3333, 0.4292], ["N", 0.3333, 0.6667, 0.4292], ["N", 0.3333, 0.1667, 0.4292], ["N", 0.5, 0.5, 0.4292], ["N", 0.6667, 0.8333, 0.4292], ["N", 0.5, 0.0, 0.4292], ["N", 0.6667, 0.3333, 0.4292], ["N", 0.8333, 0.6667, 0.4292], ["N", 0.8333, 0.1667, 0.4292], ["Ga", 0.0, 0.5, 0.3864], ["Ga", 0.1667, 0.8333, 0.3864], ["Ga", 0.0, 0.0, 0.3864], ["Ga", 0.1667, 0.3333, 0.3864], ["Ga", 0.3333, 0.6667, 0.3864], ["Ga", 0.3333, 0.1667, 0.3864], ["Ga", 0.5, 0.5, 0.3864], ["Ga", 0.6667, 0.8333, 0.3864], ["Ga", 0.5, 0.0, 0.3864], ["Ga", 0.6667, 0.3333, 0.3864], ["Ga", 0.8333, 0.6667, 0.3864], ["Ga", 0.8333, 0.1667, 0.3864], ["N", 0.1667, 0.6667, 0.3724], ["N", 0.3333, 1.0, 0.3724], ["N", 0.1667, 0.1667, 0.3724], ["N", 0.3333, 0.5, 0.3724], ["N", 0.5, 0.8333, 0.3724], ["N", 0.5, 0.3333, 0.3724], ["N", 0.6667, 0.6667, 0.3724], ["N", 0.8333, 1.0, 0.3724], ["N", 0.6667, 0.1667, 0.3724], ["N", 0.8333, 0.5, 0.3724], ["N", 0.0, 0.8333, 0.3724], ["N", 1.0, 0.3333, 0.3724], ["H", 0.3333, 1.0, 0.3501], ["H", 0.1667, 0.1667, 0.3501], ["H", 0.3333, 0.5, 0.3501], ["H", 0.5, 0.8333, 0.3501], ["H", 0.6667, 0.6667, 0.3501], ["H", 0.6667, 0.1667, 0.3501], ["H", 0.8333, 0.5, 0.3501], ["H", 0.0, 0.8333, 0.3501], ["H", 1.0, 0.3333, 0.3501], ["Ga", 0.0017, 0.501, 0.001], ["Ga", 0.1681, 0.8351, 0.003], ["Ga", 0.002, 0.0023, 0.0], ["Ga", 0.1688, 0.3356, 0.0001], ["Ga", 0.3342, 0.6686, 0.9999], ["Ga", 0.3344, 0.172, 0.0024], ["Ga", 0.507, 0.5071, 0.9976], ["Ga", 0.6628, 0.8352, 0.9996], ["Ga", 0.4966, 0.0005, 0.9998], ["Ga", 0.6705, 0.3379, 0.0011], ["Ga", 0.8347, 0.6676, 0.0024], ["Ga", 0.833, 0.166, 0.9995], ["N", 0.1669, 0.6669, 0.0146], ["N", 0.3342, 0.0036, 0.0155], ["N", 0.1656, 0.1693, 0.0146], ["N", 0.339, 0.503, 0.0133], ["N", 0.4976, 0.8357, 0.0143], ["N", 0.5045, 0.34, 0.0137], ["N", 0.6692, 0.6722, 0.0143], ["N", 0.8332, 0.0006, 0.0131], ["N", 0.6652, 0.1672, 0.0134], ["N", 0.8374, 0.5024, 0.0155], ["N", 0.0006, 0.8359, 0.0152], ["N", 0.9998, 0.3327, 0.0144], ["Ga", 0.1667, 0.6662, 0.0571], ["Ga", 0.3341, 0.0006, 0.0574], ["Ga", 0.166, 0.167, 0.057], ["Ga", 0.3348, 0.5004, 0.0561], ["Ga", 0.4995, 0.8336, 0.0567], ["Ga", 0.5011, 0.3353, 0.0565], ["Ga", 0.6663, 0.6673, 0.0566], ["Ga", 0.8332, 0.9999, 0.0562], ["Ga", 0.6662, 0.1664, 0.0564], ["Ga", 0.8343, 0.5004, 0.0575], ["Ga", 0.9998, 0.8339, 0.0573], ["Ga", 1.0, 0.3329, 0.0567], ["N", 0.0, 0.5, 0.0708], ["N", 0.1667, 0.8333, 0.0708], ["N", 0.0, 0.0, 0.0708], ["N", 0.1667, 0.3333, 0.0708], ["N", 0.3333, 0.6667, 0.0708], ["N", 0.3333, 0.1667, 0.0708], ["N", 0.5, 0.5, 0.0708], ["N", 0.6667, 0.8333, 0.0708], ["N", 0.5, 0.0, 0.0708], ["N", 0.6667, 0.3333, 0.0708], ["N", 0.8333, 0.6667, 0.0708], ["N", 0.8333, 0.1667, 0.0708], ["Ga", 0.0, 0.5, 0.1136], ["Ga", 0.1667, 0.8333, 0.1136], ["Ga", 0.0, 0.0, 0.1136], ["Ga", 0.1667, 0.3333, 0.1136], ["Ga", 0.3333, 0.6667, 0.1136], ["Ga", 0.3333, 0.1667, 0.1136], ["Ga", 0.5, 0.5, 0.1136], ["Ga", 0.6667, 0.8333, 0.1136], ["Ga", 0.5, 0.0, 0.1136], ["Ga", 0.6667, 0.3333, 0.1136], ["Ga", 0.8333, 0.6667, 0.1136], ["Ga", 0.8333, 0.1667, 0.1136], ["N", 0.1667, 0.6667, 0.1276], ["N", 0.3333, 1.0, 0.1276], ["N", 0.1667, 0.1667, 0.1276], ["N", 0.3333, 0.5, 0.1276], ["N", 0.5, 0.8333, 0.1276], ["N", 0.5, 0.3333, 0.1276], ["N", 0.6667, 0.6667, 0.1276], ["N", 0.8333, 1.0, 0.1276], ["N", 0.6667, 0.1667, 0.1276], ["N", 0.8333, 0.5, 0.1276], ["N", 0.0, 0.8333, 0.1276], ["N", 1.0, 0.3333, 0.1276], ["Ga", 0.1667, 0.6667, 0.1704], ["Ga", 0.3333, 1.0, 0.1704], ["Ga", 0.1667, 0.1667, 0.1704], ["Ga", 0.3333, 0.5, 0.1704], ["Ga", 0.5, 0.8333, 0.1704], ["Ga", 0.5, 0.3333, 0.1704], ["Ga", 0.6667, 0.6667, 0.1704], ["Ga", 0.8333, 1.0, 0.1704], ["Ga", 0.6667, 0.1667, 0.1704], ["Ga", 0.8333, 0.5, 0.1704], ["Ga", 0.0, 0.8333, 0.1704], ["Ga", 1.0, 0.3333, 0.1704], ["N", 0.0, 0.5, 0.1844], ["N", 0.1667, 0.8333, 0.1844], ["N", 0.0, 0.0, 0.1844], ["N", 0.1667, 0.3333, 0.1844], ["N", 0.3333, 0.6667, 0.1844], ["N", 0.3333, 0.1667, 0.1844], ["N", 0.5, 0.5, 0.1844], ["N", 0.6667, 0.8333, 0.1844], ["N", 0.5, 0.0, 0.1844], ["N", 0.6667, 0.3333, 0.1844], ["N", 0.8333, 0.6667, 0.1844], ["N", 0.8333, 0.1667, 0.1844], ["Ga", 0.0, 0.5, 0.2272], ["Ga", 0.1667, 0.8333, 0.2272], ["Ga", 0.0, 0.0, 0.2272], ["Ga", 0.1667, 0.3333, 0.2272], ["Ga", 0.3333, 0.6667, 0.2272], ["Ga", 0.3333, 0.1667, 0.2272], ["Ga", 0.5, 0.5, 0.2272], ["Ga", 0.6667, 0.8333, 0.2272], ["Ga", 0.5, 0.0, 0.2272], ["Ga", 0.6667, 0.3333, 0.2272], ["Ga", 0.8333, 0.6667, 0.2272], ["Ga", 0.8333, 0.1667, 0.2272], ["N", 0.1667, 0.6667, 0.2412], ["N", 0.3333, 1.0, 0.2412], ["N", 0.1667, 0.1667, 0.2412], ["N", 0.3333, 0.5, 0.2412], ["N", 0.5, 0.8333, 0.2412], ["N", 0.5, 0.3333, 0.2412], ["N", 0.6667, 0.6667, 0.2412], ["N", 0.8333, 1.0, 0.2412], ["N", 0.6667, 0.1667, 0.2412], ["N", 0.8333, 0.5, 0.2412], ["N", 0.0, 0.8333, 0.2412], ["N", 1.0, 0.3333, 0.2412], ["H", 0.3333, 1.0, 0.2635], ["H", 0.1667, 0.1667, 0.2635], ["H", 0.3333, 0.5, 0.2635], ["H", 0.5, 0.8333, 0.2635], ["H", 0.6667, 0.6667, 0.2635], ["H", 0.6667, 0.1667, 0.2635], ["H", 0.8333, 0.5, 0.2635], ["H", 0.0, 0.8333, 0.2635], ["H", 1.0, 0.3333, 0.2635], ["O", 0.1767, 0.6907, 0.7598], ["Al", 0.7212, 0.3519, 0.8866], ["Al", 0.1412, 0.6579, 0.6692], ["O", 0.6359, 0.2204, 0.8599], ["O", 0.8549, 0.6701, 0.9619], ["O", 0.7559, 0.0287, 0.7795], ["O", 0.8747, 0.2962, 0.7541], ["O", 0.4897, 0.6721, 0.9113], ["O", 0.0114, 0.4959, 0.6529], ["O", 0.2848, 0.8019, 0.9046], ["O", 0.5015, 0.4765, 0.853], ["O", 0.285, 0.3317, 0.9035], ["O", 0.1252, 0.9454, 0.8619], ["O", 0.833, 0.2285, 0.8189], ["O", 0.0079, 0.4747, 0.96], ["O", 0.1282, 0.7967, 0.6489], ["Al", 0.1854, 0.044, 0.7613], ["O", 0.1579, 0.4959, 0.9076], ["O", 0.7166, 0.6419, 0.9148], ["Al", 0.3281, 0.3595, 0.6658], ["In", 0.1764, 0.1664, 0.933], ["O", 0.3545, 0.2218, 0.6521], ["O", 0.2602, 0.9744, 0.7372], ["Al", 0.8022, 0.0384, 0.8179], ["O", 0.9977, 0.8086, 0.9112], ["Al", 0.9354, 0.6484, 0.8538], ["Al", 0.427, 0.033, 0.7207], ["O", 0.4903, 0.0489, 0.6535], ["O", 0.1753, 0.3457, 0.96], ["O", 0.0663, 0.7162, 0.6967], ["O", 0.9922, 0.9579, 0.6521], ["Al", 0.6696, 0.465, 0.7832], ["O", 0.7871, 0.999, 0.708], ["Al", 0.3803, 0.7306, 0.6906], ["O", 0.014, 0.1813, 0.9091], ["O", 0.0529, 0.25, 0.7819], ["Al", 0.163, 0.787, 0.7298], ["Al", 0.9507, 0.3405, 0.7911], ["O", 0.8261, 0.7267, 0.8598], ["O", 0.8433, 0.6376, 0.655], ["Al", 0.8525, 0.9604, 0.674], ["O", 0.1712, 0.3402, 0.6529], ["O", 0.1107, 0.3476, 0.8547], ["O", 0.9961, 0.7554, 0.7466], ["Al", 0.2101, 0.6444, 0.884], ["O", 0.0114, 0.9864, 0.9597], ["Al", 0.9933, 0.8004, 0.6709], ["O", 0.1945, 0.9775, 0.7964], ["Al", 0.8317, 0.7821, 0.822], ["O", 0.6455, 0.5271, 0.6959], ["In", 0.4838, 0.3716, 0.7303], ["O", 0.4091, 0.9459, 0.8469], ["Al", 0.2362, 0.3328, 0.7771], ["O", 0.8228, 0.3084, 0.9093], ["O", 0.2169, 0.5784, 0.6994], ["O", 0.9, 0.8434, 0.6968], ["O", 0.6276, 0.8344, 0.9603], ["Al", 0.367, 0.0289, 0.8169], ["O", 0.015, 0.0028, 0.7493], ["Al", 0.4922, 0.1958, 0.6661], ["O", 0.2523, 0.0252, 0.9148], ["O", 0.4792, 0.021, 0.7916], ["Al", 0.8451, 0.79, 0.895], ["O", 0.4021, 0.6763, 0.7982], ["Al", 0.4354, 0.3422, 0.8283], ["Al", 0.3155, 0.0077, 0.948], ["O", 0.3275, 0.1612, 0.9628], ["O", 0.1229, 0.4966, 0.8028], ["O", 0.3066, 0.6527, 0.9601], ["Al", 0.6941, 0.5102, 0.9418], ["In", 0.925, 0.1331, 0.7463], ["O", 0.52, 0.4829, 0.7695], ["Al", 0.743, 0.3306, 0.8282], ["O", 0.5994, 0.1047, 0.7365], ["O", 0.8067, 0.368, 0.6984], ["O", 0.5308, 0.7209, 0.698], ["O", 0.287, 0.2275, 0.7579], ["Al", 0.6473, 0.8481, 0.7242], ["O", 0.5926, 0.3462, 0.8127], ["Al", 0.0023, 0.8263, 0.9489], ["In", 0.989, 0.6539, 0.7843], ["Al", 0.5898, 0.0014, 0.7685], ["O", 0.8193, 0.1784, 0.9594], ["O", 0.3091, 0.6272, 0.8548], ["O", 0.3257, 0.1589, 0.8312], ["In", 0.4898, 0.4834, 0.896], ["O", 0.7275, 0.7693, 0.7427], ["In", 0.4509, 0.8277, 0.9309], ["Al", 0.6413, 0.7318, 0.9328], ["O", 0.7666, 0.6462, 0.7928], ["Al", 0.1713, 0.4943, 0.9459], ["O", 0.6206, 0.3924, 0.9099], ["O", 0.5321, 0.8378, 0.7511], ["Al", 0.1236, 0.0166, 0.8294], ["O", 0.68, 0.8052, 0.8168], ["O", 0.6674, 0.3845, 0.7491], ["O", 0.6482, 0.3447, 0.6522], ["Al", 0.5699, 0.0436, 0.8667], ["O", 0.9879, 0.7481, 0.8215], ["O", 0.6713, 0.9881, 0.8467], ["Al", 0.2141, 0.4352, 0.7172], ["O", 0.4531, 0.9829, 0.9599], ["O", 0.0521, 0.2835, 0.7122], ["O", 0.8574, 0.1233, 0.6542], ["Al", 0.7383, 0.2897, 0.734], ["Al", 0.6091, 0.6433, 0.6756], ["O", 0.7199, 0.3807, 0.9615], ["O", 0.7032, 0.8092, 0.6548], ["Al", 0.1668, 0.8731, 0.8909], ["Al", 0.2529, 0.6061, 0.7766], ["O", 0.8517, 0.4465, 0.7962], ["In", 0.4897, 0.7946, 0.8357], ["O", 0.4782, 0.517, 0.6515], ["O", 0.3411, 0.3963, 0.7031], ["O", 0.8212, 0.4665, 0.8569], ["Al", 0.2274, 0.4719, 0.8316], ["O", 0.4666, 0.1939, 0.7036], ["O", 0.9433, 0.9828, 0.822], ["O", 0.31, 0.3891, 0.8118], ["O", 0.1639, 0.8523, 0.9627], ["O", 0.356, 0.8585, 0.7075], ["Al", 0.1344, 0.3349, 0.8907], ["Al", 0.7567, 0.4777, 0.6779], ["In", 0.5885, 0.6908, 0.7788], ["In", 0.8019, 0.0843, 0.9165], ["O", 0.0832, 0.6847, 0.873], ["O", 0.5923, 0.0049, 0.9032], ["O", 0.5637, 0.5386, 0.9587], ["O", 0.3177, 0.709, 0.6537], ["Al", 0.903, 0.8338, 0.7351], ["Al", 0.8432, 0.3393, 0.9464], ["O", 0.7793, 0.8868, 0.9116], ["In", 0.9554, 0.3121, 0.6772], ["O", 0.2636, 0.4796, 0.754]]}, "definitions": "The barrier for holes is the channel's valence edge less the insulator's, and that for electrons is the insulator's conduction edge less the channel's. By our own rule, the glass's valence edge passes over one filled level for every 20 anions, which in oxides usually puts it 0.2 to 0.7 eV under the highest, and with nitrogen can put it further. Its conduction edge passes over up to as many empty levels that are spread over fewer than ten atoms.", "run_times": ["r²SCAN and HSE06 on the channel's crystal (4 atoms): 11 s on 16 vCPUs (Intel Xeon).", "melt, quench and vibrations of the glass with PET-MAD, 6 runs (125 atoms): 2,620 to 3,454 s each on 4 vCPUs (AMD EPYC).", "r²SCAN relaxation of the glass in the DFT code, 6 runs (125 atoms): 129 to 639 s each on 16 vCPUs (AMD EPYC, Intel Xeon).", "levels of the glass in the DFT code, once with HSE06 and twice with dielectric-dependent PBE0, 6 runs (125 atoms): 150 to 293 s each on 16 vCPUs (AMD EPYC, Intel Xeon).", "melt and quench of the insulator on the channel with PET-MAD, 10 runs (302 atoms): 813 to 5,511 s each on 16 vCPUs (AMD EPYC, Intel Xeon).", "r²SCAN relaxation of the stack in the DFT code, 10 runs (392 atoms): 219 to 1,304 s each on 16 vCPUs (AMD EPYC, Intel Xeon)."]}